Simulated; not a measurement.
{"formula": "Sr2PtBi2", "space_group": "C2/m", "property": "electric field gradients and quadrupole couplings", "method": {"name": "r²SCAN+rVV10", "program": "dft", "known_error": "These runs use the DFT code's usual PAW data, as the ground state did."}, "notes": ["Spin–orbit coupling is left out, which can move the gradients at and beside Pt and Bi. In our tests it moved some heavy elements' by next to nothing, and Bi's in Bi₂Se₃ by over half.", "We haven't compared a gradient at Pt with measurement, so the known error doesn't cover it.", "The gradients are those of the magnetic state, whose order, uneven filling of the orbitals or slight distortion can give a site a gradient or an asymmetry that the structure's symmetry forbids. Where it makes a site's atoms differ, the largest is given. An NQR line leaves out the hyperfine field of that order, which would split it."], "caution": "Some of these results are doubtful; see the notes after them.", "structure": {"cell": {"a": 11.762, "b": 4.796, "c": 12.106, "beta": 118.44}, "sites": [["Sr", "4i", 0.0029, 0, 0.3353], ["Sr", "4i", 0.183, 0, 0.1237], ["Pt", "4i", 0.2765, 0, 0.6605], ["Bi", "4i", 0.3402, 0, 0.4502], ["Bi", "4i", 0.4764, 0, 0.1267]], "relaxed_in": "r²SCAN+rVV10", "starting_structure": "a calculated one from the Alexandria database"}, "values": {"sites": {"Sr1": {"Vzz_1e21_V_per_m2": 2.86, "asymmetry": 0.9, "isotope": "87Sr", "quadrupole_coupling_size_MHz": 21.1, "highest_NQR_line_MHz": 3.27}, "Sr2": {"Vzz_1e21_V_per_m2": 1.41, "asymmetry": 0.61, "isotope": "87Sr", "quadrupole_coupling_size_MHz": 10.4, "highest_NQR_line_MHz": 1.68}, "Pt": {"Vzz_1e21_V_per_m2": 12.0, "asymmetry": 0.33}, "Bi1": {"Vzz_1e21_V_per_m2": 49.9, "asymmetry": 0.47, "Vzz_axis": "at 77° to its shortest bond (to Pt)", "isotope": "209Bi", "quadrupole_coupling_size_MHz": 509, "highest_NQR_line_MHz": 83.4}, "Bi2": {"Vzz_1e21_V_per_m2": 49.1, "asymmetry": 0.82, "Vzz_axis": "at 60° to its shortest bond (to Pt)", "isotope": "209Bi", "quadrupole_coupling_size_MHz": 501, "highest_NQR_line_MHz": 78.7}}}, "ground_state": {"method": "r²SCAN+rVV10", "program": "dft", "energy_above_hull_meV_per_atom": 51, "magnetic_order": "ferromagnetic", "kind_of_order_is_decided_in_this_method": false}, "notes_on_the_results": {"notes": ["The gradients are for atoms at rest. Vzz is the tensor's principal value of largest size. A coupling is the size of eQVzz/h, for the isotope's tabulated quadrupole moment Q (Stone, IAEA, INDC(NDS)-0833, 2021, and for Bi arXiv:2503.19488). A site's number counts its element's sites in the structure's order.", "By Löwdin's projections in the DFT code, Bi1's p orbital along the axis of Vzz holds 0.99 electrons, and the two across it 1.20 each on average; Bi2's p orbital along the axis of Vzz holds 1.07 electrons, and the two across it 1.31 each on average. These counts move charge from anions to cations, so they compare only between sites with like neighbours, and to about 0.03 electron. In our tests such counts followed large changes of a gradient, but not always those of about 10%.", "The gradient at Pt is what is left of large parts that cancel.", "At Sr1, Sr2 and Pt, a coarser mesh of k-points may change the gradient by up to a quarter, or by 0.04 × 10²¹ V/m² where it is small.", "Where the asymmetry is near 1, Vzz's sign and axis say little.", "The remaining notes are on the crystal's structure and ground state.", "The magnetic order is undecided, since a rougher run with opposed spins, which are slight within the atomic spheres, ended near or below parallel spins and wasn't followed up. DFT often gives a metal weak moments that the real one lacks, so this one's may not be real."]}, "run_times": {"this_property": ["r²SCAN+rVV10 single point with electric field gradients (10 atoms, 1,512 k-points, spin-polarised): 2.8 min on 16 vCPUs (Intel Xeon).", "r²SCAN+rVV10 single point with electric field gradients on a coarser k-mesh as a check (10 atoms, 800 k-points, spin-polarised): 4.1 min on 16 vCPUs (Intel Xeon).", "r²SCAN+rVV10 single point (10 atoms, 405 k-points, spin-polarised): 93 s on 16 vCPUs (AMD EPYC).", "Together these used 2.3 vCPU-hours."]}}